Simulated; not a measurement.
{"formula": "Pr2Be2GeO7", "space_group": "P-42_1m", "property": "Raman spectrum", "method": {"name": "harmonic modes at Γ, from force constants, Born charges and Raman tensors by perturbation theory in r²SCAN, with Placzek's formula for a powder's areas at 532 nm and 300 K, off resonance", "program": "Our DFT code, with our own scripts for the modes, their symmetries and their areas", "known_error": "In our tests on 40 insulators, half of 110 measured Raman lines were met within 1.4%, and nine in ten within 7%; the line of largest area was the one that is measured strongest in 8 of 10 crystals (whose spectra we took from memory), and no efficiency was set against a measured one."}, "notes": ["Strongest means of largest area. Widths aren't calculated, and a narrow line may stand taller.", "Only a few kinds of bond are examined in naming a mode's motion, so it may also stretch others.", "Our tests of these vibrations against measurement had no crystal with a partly filled 4f shell in the core.", "Stability away from Γ wasn't calculated.", "The remaining notes are on the crystal's structure and ground state.", "Pr is calculated as trivalent, with its 4f electrons held in the core, so their moment and levels are left out. Its PAW file is pslibrary's, regenerated with an added f projector that was set by agreement with VASP.", "Pr's filled 4f level can really lie above the anions' bands, and narrow the gap greatly.", "The gap in r²SCAN is usually too narrow, unless a real 4f level lies inside it."], "values": {"lines_allowed_by_symmetry": 45, "strongest_line_cm-1": 813, "strongest_line_percent_of_area": 31, "strongest_line_efficiency_1e-9_per_cm_per_sr": 66, "total_efficiency_1e-9_per_cm_per_sr": 210, "lines": [{"frequency_cm-1": 99, "symmetry": "E", "area_percent_of_strongest": "<1", "kinetic_energy_and_motion": "Pr 84%"}, {"frequency_cm-1": 101, "symmetry": "B1", "area_percent_of_strongest": 1, "kinetic_energy_and_motion": "Pr 92%"}, {"frequency_cm-1": 118, "symmetry": "A1", "area_percent_of_strongest": "<1", "kinetic_energy_and_motion": "Pr 99%"}, {"frequency_cm-1": 143, "symmetry": "E", "area_percent_of_strongest": "<1", "kinetic_energy_and_motion": "Pr 69%, Ge 19%"}, {"frequency_cm-1": 157, "symmetry": "A1", "area_percent_of_strongest": "<1", "kinetic_energy_and_motion": "Pr 85%"}, {"frequency_cm-1": 178, "symmetry": "E", "area_percent_of_strongest": 2, "kinetic_energy_and_motion": "Pr 40%, Ge 33%, O 22%"}, {"frequency_cm-1": 180, "symmetry": "B1", "area_percent_of_strongest": "<1", "kinetic_energy_and_motion": "Ge 67%, O 26%"}, {"frequency_cm-1": 196, "symmetry": "B2", "area_percent_of_strongest": "<1", "kinetic_energy_and_motion": "Pr 47%, Ge 30%, O 23%"}, {"frequency_cm-1": 202, "symmetry": "E", "area_percent_of_strongest": "<1", "kinetic_energy_and_motion": "Ge 40%, Pr 30%, O 28%"}, {"frequency_cm-1": 223, "symmetry": "B2", "area_percent_of_strongest": 2, "kinetic_energy_and_motion": "Pr 80%"}, {"frequency_cm-1": 255, "symmetry": "B1", "area_percent_of_strongest": 31, "kinetic_energy_and_motion": "O 91%"}, {"frequency_cm-1": 257, "symmetry": "E", "area_percent_of_strongest": "<1", "kinetic_energy_and_motion": "O 81%"}, {"frequency_cm-1": 280, "symmetry": "E", "area_percent_of_strongest": 21, "kinetic_energy_and_motion": "O 94%"}, {"frequency_cm-1": 287, "symmetry": "A1", "area_percent_of_strongest": 1, "kinetic_energy_and_motion": "O 82%"}, {"frequency_cm-1": 289, "symmetry": "E", "area_percent_of_strongest": "<1", "kinetic_energy_and_motion": "O 87%"}, {"frequency_cm-1": 303, "symmetry": "B2", "area_percent_of_strongest": "<1", "kinetic_energy_and_motion": "O 58%, Ge 23%"}, {"frequency_cm-1": 313, "symmetry": "A1", "area_percent_of_strongest": 5, "kinetic_energy_and_motion": "O 88%"}, {"frequency_cm-1": 317, "symmetry": "E", "area_percent_of_strongest": "<1", "kinetic_energy_and_motion": "O 75%, Ge 22%"}, {"frequency_cm-1": 331, "symmetry": "A1", "area_percent_of_strongest": 9, "kinetic_energy_and_motion": "O 95%"}, {"frequency_cm-1": 347, "symmetry": "E", "area_percent_of_strongest": 1, "kinetic_energy_and_motion": "O 78%"}, {"frequency_cm-1": 354, "symmetry": "B1", "area_percent_of_strongest": 25, "kinetic_energy_and_motion": "O 94%"}, {"frequency_cm-1": 383, "symmetry": "B2", "area_percent_of_strongest": 14, "kinetic_energy_and_motion": "O 94%"}, {"frequency_cm-1": 388, "symmetry": "E", "area_percent_of_strongest": 30, "kinetic_energy_and_motion": "O 89%"}, {"frequency_cm-1": 433, "symmetry": "B2", "area_percent_of_strongest": 5, "kinetic_energy_and_motion": "O 88%"}, {"frequency_cm-1": 439, "symmetry": "E", "area_percent_of_strongest": 6, "kinetic_energy_and_motion": "O 77%, Be 17%"}, {"frequency_cm-1": 448, "symmetry": "B1", "area_percent_of_strongest": 4, "kinetic_energy_and_motion": "O 91%"}, {"frequency_cm-1": 457, "symmetry": "A1", "area_percent_of_strongest": 7, "kinetic_energy_and_motion": "O 99%"}, {"frequency_cm-1": 479, "symmetry": "B2", "area_percent_of_strongest": "<1", "kinetic_energy_and_motion": "O 91%"}, {"frequency_cm-1": 489, "symmetry": "E", "area_percent_of_strongest": 4, "kinetic_energy_and_motion": "O 71%, Be 22%"}, {"frequency_cm-1": 537, "symmetry": "E", "area_percent_of_strongest": "<1", "kinetic_energy_and_motion": "O 51%, Be 49%"}, {"frequency_cm-1": 541, "symmetry": "B1", "area_percent_of_strongest": "<1", "kinetic_energy_and_motion": "Be 89%; stretches Be–O"}, {"frequency_cm-1": 610, "symmetry": "A1", "area_percent_of_strongest": 11, "kinetic_energy_and_motion": "O 92%"}, {"frequency_cm-1": 612, "symmetry": "B2", "area_percent_of_strongest": "<1", "kinetic_energy_and_motion": "O 95%"}, {"frequency_cm-1": 617, "symmetry": "E", "area_percent_of_strongest": 1, "kinetic_energy_and_motion": "Be 51%, O 47%"}, {"frequency_cm-1": 721, "symmetry": "A1", "area_percent_of_strongest": 4, "kinetic_energy_and_motion": "Be 75%, O 25%; stretches Be–O"}, {"frequency_cm-1": 731, "symmetry": "B1", "area_percent_of_strongest": "<1", "kinetic_energy_and_motion": "O 85%"}, {"frequency_cm-1": 735, "symmetry": "E", "area_percent_of_strongest": 3, "kinetic_energy_and_motion": "O 70%, Be 22%; stretches Be–O"}, {"frequency_cm-1": 743, "symmetry": "B2", "area_percent_of_strongest": 3, "kinetic_energy_and_motion": "Be 73%, O 26%; stretches Be–O"}, {"frequency_cm-1": 743, "symmetry": "E", "area_percent_of_strongest": 15, "kinetic_energy_and_motion": "O 79%"}, {"frequency_cm-1": 778, "symmetry": "B2", "area_percent_of_strongest": 1, "kinetic_energy_and_motion": "O 78%"}, {"frequency_cm-1": 813, "symmetry": "A1", "area_percent_of_strongest": 100, "kinetic_energy_and_motion": "O 88%"}, {"frequency_cm-1": 816, "symmetry": "E", "area_percent_of_strongest": "<1", "kinetic_energy_and_motion": "O 57%, Be 36%"}, {"frequency_cm-1": 889, "symmetry": "A1", "area_percent_of_strongest": 8, "kinetic_energy_and_motion": "Be 83%, O 17%; stretches Be–O"}, {"frequency_cm-1": 898, "symmetry": "B2", "area_percent_of_strongest": 1, "kinetic_energy_and_motion": "Be 84%, O 15%; stretches Be–O"}, {"frequency_cm-1": 949, "symmetry": "E", "area_percent_of_strongest": 1, "kinetic_energy_and_motion": "Be 51%, O 48%; stretches Be–O"}], "optical_modes_by_where_symmetry_allows_them": {"Raman": "10A1 + 7B1", "Raman and infrared": "10B2 + 18E", "neither Raman nor infrared": "6A2"}, "mean_electronic_permittivity": 3.63}, "structure": {"cell": {"a": 7.627, "c": 4.925}, "sites": [["Pr", "4e", 0.1597, 0.6597, 0.4956], ["Be", "4e", 0.367, 0.867, 0.0392], ["Ge", "2a", 0, 0, 0], ["O", "2c", 0, 0.5, 0.8324], ["O", "4e", 0.3583, 0.8583, 0.7196], ["O", "8f", 0.0769, 0.1732, 0.7987]], "relaxed_in": "r²SCAN", "starting_structure": "a measured one from the Crystallography Open Database"}, "ground_state": {"method": "r²SCAN", "program": "our DFT code", "energy_above_hull_meV_per_atom": 0, "magnetic_order_without_4f_moments": "none"}, "notes_on_the_results": {"notes": ["In the vibration at 813 cm⁻¹, with the largest move of an atom taken as 0.1 Å, the first-order changes of length include −0.10 to +0.10 Å for Be–O (1.57 to 1.73 Å long, and changing most at 1.58), +0.10 Å for Ge–O (1.75 Å long) and −0.06 to 0.00 Å for Pr–O (2.39 to 2.67 Å long, and changing most at 2.48).", "For the three strongest lines, the sites with at least 15% of the kinetic energy are: O3 (82%) in the A1 line at 813 cm⁻¹; O2 (70%) and O3 (21%) in the B1 line at 255 cm⁻¹; O3 (47%) and O2 (40%) in the E line at 388 cm⁻¹. An element's sites are numbered in the structure's order.", "Polar modes are given at their transverse frequencies, with only the Raman area that is scattered within about 15 cm⁻¹ of those. Their longitudinal and oblique waves scatter at other frequencies, up to 1005 cm⁻¹, and are left out of the lines, the total and the shares."]}, "run_times": {"this_property": ["Our DFT code, r²SCAN DFPT Γ-point phonons, permittivity and Born charges with their ground state (24 atoms, 45 k-points, 96-point k-mesh for the field's response in a reduced basis): 6.4 min on 16 vCPUs (AMD EPYC).", "Our DFT code, r²SCAN DFPT Raman tensors and χ⁽²⁾ with their ground state (24 atoms, 16 k-points, 96-point k-mesh for the field's response in a reduced basis): 13 min on 16 vCPUs (Intel Xeon).", "Together these used 5.3 vCPU-hours."]}}